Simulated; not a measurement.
{"formula": "MgF2", "space_group": "P4_2/mnm", "property": "a dopant's or impurity's charge states, levels and formation energy", "of": {"defect": "interstitial P"}, "series": ["Guests between the atoms in MgF2 (P4_2/mnm)", "P between the atoms in different crystals"], "results": {"r²SCAN": {"method": {"name": "r²SCAN supercell at one k-point, searched from several starting structures in PBEsol, corrected for its size, and set against HSE06's band edges, with the energies of the states that are stable or nearly so from a larger supercell of 192 atoms", "program": "VASP 6.6.1 for the supercells and the alignment of the band edges, and our DFT code for the host's permittivities, gap in HSE06 and competing phases, with our own scripts for the search, the relaxations and the size correction", "known_error": "As it's run here, against 10 measured levels of interstitials (all in Si or Ge), this method was 0.08 eV off on average, or 7% of the gap (18% at worst), where guessing mid-gap is 27% off. Any that it didn't find in the gap (2) count as at its edge. That passed our mark. The tests of the method as it's run here weren't blind: the calculation, and our rules for which values count, were refined after results on those cases had been seen, though nothing was fitted to them. Formation energies were checked only for 8 interstitial 3d metals in Si, and were 0.43 eV (16%) from measured ones on average, and mostly too low.", "formation_energies": "They are VASP's, all lowered by 0.03 eV, which is our DFT code's difference from it on single points at a charge of +1, each with its own elements. That is because VASP's PAW files here are lighter. At a charge of +5 the shifted energy still lies about 0.52 eV above our DFT code's."}, "values": {"host_band_gap_in_HSE06_eV": 9.47, "stable_charges": [5, 3, 2, 1, 0, -1, -2, -3], "transition_levels": [{"charges": "+5/+3", "above_valence_band_eV": 2.38, "below_conduction_band_eV": 7.09}, {"charges": "+3/+2", "above_valence_band_eV": 3.65, "below_conduction_band_eV": 5.81}, {"charges": "+2/+1", "above_valence_band_eV": 4.57, "below_conduction_band_eV": 4.89}, {"charges": "+1/0", "above_valence_band_eV": 5.84, "below_conduction_band_eV": 3.62}, {"charges": "0/-1", "above_valence_band_eV": 6.48, "below_conduction_band_eV": 2.98}, {"charges": "-1/-2", "above_valence_band_eV": 8.08, "below_conduction_band_eV": 1.38}, {"charges": "-2/-3", "above_valence_band_eV": 8.28, "below_conduction_band_eV": 1.19}], "formation_energy_with_fermi_level_at_valence_band_top_eV": {"+5": -11.38, "+3": -6.62, "+2": -2.97, "0": 7.45, "-1": 13.93, "-2": 22.01, "-3": 30.29}, "formation_energy_with_fermi_level_in_mid_gap_eV": 6.34, "growth_for_these_energies": {"favours_the_defect": "most", "chemical_potentials_from_elements_at_0_K_eV": {"P": 0.0}, "in_equilibrium_with": ["elemental P"]}, "unpaired_electrons": {"+5": 0, "+3": 0, "+2": 1, "+1": 0, "0": 1, "-1": 0, "-2": 1, "-3": 0}, "capture_of_a_carrier": {"charge_before": 2, "captures": "electron", "zero_phonon_line_eV": 4.89, "relaxation_energy_eV": 2.41, "mean_phonon_energy_meV": 54, "huang_rhys_factor": 45.0, "classical_barrier_to_nonradiative_capture_eV": 0.64, "emission_peak_if_radiative_eV": 2.48, "emission_width_at_300_K_eV": 0.96}}, "bader_charges": {"method": "Bader's partition of r²SCAN's density in our DFT code, on VASP's structures and spins, in units of e. They are usually much smaller than formal charges.", "by_the_cell's_charge": {"+5": {"guest": 4.05, "nearest_neighbours": [{"element": "F", "count": 6, "mean_charge": -0.84, "in_the_perfect_crystal": -0.9}]}, "+3": {"guest": 2.43, "nearest_neighbours": [{"element": "F", "count": 3, "mean_charge": -0.84, "in_the_perfect_crystal": -0.9}]}, "+2": {"guest": 1.56, "nearest_neighbours": [{"element": "F", "count": 3, "mean_charge": -0.83, "in_the_perfect_crystal": -0.9}]}, "+1": {"guest": 0.72, "nearest_neighbours": [{"element": "F", "count": 3, "mean_charge": -0.82, "in_the_perfect_crystal": -0.9}]}, "0": {"guest": 0.04, "nearest_neighbours": [{"element": "F", "count": 1, "mean_charge": -0.85, "in_the_perfect_crystal": -0.9}]}, "−1": {"guest": -0.71, "nearest_neighbours": [{"element": "F", "count": 1, "mean_charge": -0.85, "in_the_perfect_crystal": -0.9}]}, "−2": {"guest": -1.49, "nearest_neighbours": [{"element": "Mg", "count": 6, "mean_charge": 1.78, "in_the_perfect_crystal": 1.8}, {"element": "F", "count": 6, "mean_charge": -0.92, "in_the_perfect_crystal": -0.9}]}, "−3": {"guest": -2.21, "nearest_neighbours": [{"element": "Mg", "count": 6, "mean_charge": 1.77, "in_the_perfect_crystal": 1.8}, {"element": "F", "count": 3, "mean_charge": -0.93, "in_the_perfect_crystal": -0.9}]}}}, "second_code": {"method": "Our DFT code repeated the stable states in r²SCAN as single points on VASP's structures and spins, with its own PAW files and its own energies of the elements. It then searched each for a lower electronic state, with the spin free and the atoms held. The structures, the band edges, any change in a larger supercell and any hydrogen-like estimate are taken from the first calculation, so those aren't checked.", "levels_above_valence_band": {"(+5/+3)": {"VASP_eV": 2.38, "dft_eV": 2.52, "difference_as_percent_of_the_gap": 1.5}, "(+3/+2)": {"VASP_eV": 3.65, "dft_eV": 3.84, "difference_as_percent_of_the_gap": 2.0}, "(+2/+1)": {"VASP_eV": 4.57, "dft_eV": 4.63, "difference_as_percent_of_the_gap": 0.6}, "(+1/0)": {"VASP_eV": 5.84, "dft_eV": 5.85, "difference_as_percent_of_the_gap": 0.1}, "(0/−1)": {"VASP_eV": 6.48, "dft_eV": 6.47, "difference_as_percent_of_the_gap": -0.1}, "(−1/−2)": {"VASP_eV": 8.08, "dft_eV": 8.08, "difference_as_percent_of_the_gap": 0.0}, "(−2/−3)": {"VASP_eV": 8.28, "dft_eV": 8.23, "difference_as_percent_of_the_gap": -0.6}}, "formation_energy_from_the_elements_in_mid_gap": {"VASP_eV": 6.36, "dft_eV": 6.34, "difference_as_percent": -0.4}, "search_by_charge": {"+5": "It found no state more than 0.05 eV lower.", "+3": "It found no state more than 0.05 eV lower.", "+2": "It found no state more than 0.05 eV lower.", "+1": "It found no state more than 0.05 eV lower.", "0": "It found no state more than 0.05 eV lower.", "−1": "It found no state more than 0.05 eV lower.", "−2": "It found no state more than 0.05 eV lower.", "−3": "It found no state more than 0.05 eV lower."}}, "g0w0": {"method": "Our DFT code ran G₀W₀ from r²SCAN, without spin–orbit coupling, on the host's own cell, with a k-mesh of 5×3×3, and on the defect's closed shells, with the supercell's 78 sites and one k-point. A closed shell's quasiparticle gives the level with the atoms held, and our own code corrects that for the cell's size, taking its charge as a point. VASP's energy of the relaxation that follows is added where an electron leaves, and subtracted where one arrives. A level that takes several electrons at once is the mean of its steps. These levels weren't converged in the cell's size or checked against measurements, and a d or f level can depend strongly on the functional from which G₀W₀ starts.", "host's_gap_eV": 12.54, "levels": {"(+5/+3)": {"r²SCAN's_level_as_percent_of_HSE06's_gap": 25, "G₀W₀'s_level_above_its_valence_band_eV": 3.89, "as_percent_of_its_gap": 31, "steps": [{"from_charge": 5, "to_charge": 4, "G₀W₀'s_level_with_the_atoms_held_eV": 8.8, "change_in_a_larger_supercell_eV": 0.11}, {"from_charge": 3, "to_charge": 4, "G₀W₀'s_level_with_the_atoms_held_eV": -0.55, "doubt": "Relaxed from its copy nearest the initial structure, the final state lies 0.84 eV lower in this supercell, so the relaxation energy is unsure by at least that difference.", "change_in_a_larger_supercell_eV": 0.52}]}, "(+3/+2)": {"r²SCAN's_level_as_percent_of_HSE06's_gap": 39, "G₀W₀'s_level_above_its_valence_band_eV": 5.56, "as_percent_of_its_gap": 44, "steps": [{"from_charge": 3, "to_charge": 2, "G₀W₀'s_level_with_the_atoms_held_eV": 9.27, "r²SCAN's_relaxation_energy_eV": 3.75, "change_in_a_larger_supercell_eV": 0.04}]}, "(+2/+1)": {"r²SCAN's_level_as_percent_of_HSE06's_gap": 48, "G₀W₀'s_level_above_its_valence_band_eV": 6.29, "as_percent_of_its_gap": 50, "steps": [{"from_charge": 1, "to_charge": 2, "G₀W₀'s_level_with_the_atoms_held_eV": 4.09, "r²SCAN's_relaxation_energy_eV": 2.21, "change_in_a_larger_supercell_eV": -0.01}]}, "(+1/0)": {"r²SCAN's_level_as_percent_of_HSE06's_gap": 62, "G₀W₀'s_level_above_its_valence_band_eV": 7.68, "as_percent_of_its_gap": 61, "steps": [{"from_charge": 1, "to_charge": 0, "G₀W₀'s_level_with_the_atoms_held_eV": 10.81, "r²SCAN's_relaxation_energy_eV": 3.12, "change_in_a_larger_supercell_eV": -0.01}]}, "(0/−1)": {"r²SCAN's_level_as_percent_of_HSE06's_gap": 68, "G₀W₀'s_level_above_its_valence_band_eV": 8.4, "as_percent_of_its_gap": 67, "steps": [{"from_charge": -1, "to_charge": 0, "G₀W₀'s_level_with_the_atoms_held_eV": 6.88, "r²SCAN's_relaxation_energy_eV": 1.55, "change_in_a_larger_supercell_eV": -0.03}]}, "(−1/−2)": {"r²SCAN's_level_as_percent_of_HSE06's_gap": 85, "G₀W₀'s_level_above_its_valence_band_eV": 10.32, "as_percent_of_its_gap": 82, "steps": [{"from_charge": -1, "to_charge": -2, "G₀W₀'s_level_with_the_atoms_held_eV": 13.29, "r²SCAN's_relaxation_energy_eV": 2.97, "doubt": "Relaxed from its copy nearest the initial structure, the final state lies 0.26 eV higher in this supercell, so the relaxation energy is unsure by at least that difference. The guest has a host atom's site at a charge of −1 but not at −2, so this relaxation energy includes that rearrangement."}]}, "(−2/−3)": {"r²SCAN's_level_as_percent_of_HSE06's_gap": 87, "G₀W₀'s_level_above_its_valence_band_eV": 10.3, "as_percent_of_its_gap": 82, "steps": [{"from_charge": -3, "to_charge": -2, "G₀W₀'s_level_with_the_atoms_held_eV": 8.95, "r²SCAN's_relaxation_energy_eV": 1.52, "change_in_a_larger_supercell_eV": -0.16}]}}}}, "HSE06": {"method": {"name": "HSE06 supercell at one k-point, with the atoms relaxed from where r²SCAN left them after a search in PBEsol, and also from where the other hybrid did, and corrected for its size, with r²SCAN's changes of energy in a larger supercell of 192 atoms", "program": "Our DFT code, after the semilocal runs in VASP 6.6.1, with our own scripts for the search, the relaxations and the size correction", "known_error": "As it's run here, against 9 measured levels of interstitials (all in Si or Ge), this method was 0.13 eV off on average, or 12% of the gap (28% at worst), where guessing mid-gap is 26% off. Any that it didn't find in the gap (2) count as at its edge. That missed our pass mark, since it lacked over a fifth of the levels. It gave no value for 1 more. The tests of the method as it's run here weren't blind: the calculation, and our rules for which values count, were refined after results on those cases had been seen, though nothing was fitted to them."}, "values": {"host_band_gap_eV": 9.47, "stable_charges": [5, 3, 2, 1, 0, -1, -3], "further_charges_may_be_stable": true, "transition_levels": [{"charges": "+5/+3", "above_valence_band_eV": 2.62, "below_conduction_band_eV": 6.84}, {"charges": "+3/+2", "above_valence_band_eV": 3.99, "below_conduction_band_eV": 5.47}, {"charges": "+2/+1", "above_valence_band_eV": 4.62, "below_conduction_band_eV": 4.85}, {"charges": "+1/0", "above_valence_band_eV": 5.99, "below_conduction_band_eV": 3.47}, {"charges": "0/-1", "above_valence_band_eV": 6.43, "below_conduction_band_eV": 3.04}, {"charges": "-1/-3", "above_valence_band_eV": 8.24, "below_conduction_band_eV": 1.23}], "capture_of_a_carrier": {"charge_before": 2, "captures": "electron", "zero_phonon_line_eV": 4.85, "relaxation_energy_eV": 2.36, "mean_phonon_energy_meV": 55, "huang_rhys_factor": 42.8, "classical_barrier_to_nonradiative_capture_eV": 0.66, "emission_peak_if_radiative_eV": 2.49, "emission_width_at_300_K_eV": 0.96}}}, "DD-RSH-CAM": {"method": {"name": "DD-RSH-CAM supercell at one k-point, with the atoms relaxed from where r²SCAN left them after a search in PBEsol, and also from where the other hybrid did, and corrected for its size, with r²SCAN's changes of energy in a larger supercell of 192 atoms", "program": "Our DFT code, after the semilocal runs in VASP 6.6.1, with our own scripts for the search, the relaxations and the size correction", "known_error": "As it's run here, against 9 measured levels of interstitials (all in Si or Ge), this method was 0.23 eV off on average, or 20% of the gap (54% at worst), and mostly too high, where guessing mid-gap is 26% off. Any that it didn't find in the gap (2) count as at its edge. That missed our pass mark, since it lacked over a fifth of the levels. It gave no value for 1 more. The tests of the method as it's run here weren't blind: the calculation, and our rules for which values count, were refined after results on those cases had been seen, though nothing was fitted to them."}, "values": {"host_band_gap_eV": 14.21, "stable_charges": [5, 3, 2, 1, 0, -1, -3], "further_charges_may_be_stable": true, "transition_levels": [{"charges": "+5/+3", "above_valence_band_eV": 6.26, "below_conduction_band_eV": 7.95}, {"charges": "+3/+2", "above_valence_band_eV": 7.55, "below_conduction_band_eV": 6.67}, {"charges": "+2/+1", "above_valence_band_eV": 7.95, "below_conduction_band_eV": 6.27}, {"charges": "+1/0", "above_valence_band_eV": 9.2, "below_conduction_band_eV": 5.02}, {"charges": "0/-1", "above_valence_band_eV": 9.8, "below_conduction_band_eV": 4.42}, {"charges": "-1/-3", "above_valence_band_eV": 11.72, "below_conduction_band_eV": 2.5}], "capture_of_a_carrier": {"charge_before": 2, "captures": "hole", "zero_phonon_line_eV": 7.55, "relaxation_energy_eV": 3.59, "mean_phonon_energy_meV": 50, "huang_rhys_factor": 72.0, "classical_barrier_to_nonradiative_capture_eV": 1.09, "emission_peak_if_radiative_eV": 3.96, "emission_width_at_300_K_eV": 1.15}}}}, "formation_energy_from_the_elements_in_mid_gap": {"about": "The guest comes from its element at 0 K, and any atom that it replaces returns to its own, so no compound limits their chemical potentials. The Fermi level is in the middle of HSE06's gap, and each method has its own lowest charge there. The elements have r²SCAN's structures and magnetic orders in each method, but for weak moments and moves worth under 0.05 eV, and any change that r²SCAN found in a larger supercell is added in each. Unless it's noted otherwise, the r²SCAN and rev-vdW-DF2 values are VASP's, shifted by our DFT code's difference from it on single points in r²SCAN. The HSE06 value comes from the same code and supercells as its levels, with no dispersion forces. The rev-vdW-DF2 value comes from single points in VASP on r²SCAN's structures and spins, at each charge within 0.5 eV of the lowest in r²SCAN. HSE06's and rev-vdW-DF2's formation energies haven't been checked against measurements.", "r²SCAN": {"program": "VASP, shifted towards our DFT code", "charge": 1, "energy_eV": 6.34}, "HSE06": {"program": "our DFT code", "charge": 1, "energy_eV": 6.32, "by_charge_with_fermi_level_at_valence_band_top_eV": {"+5": -12.28, "+3": -7.03, "+2": -3.04, "+1": 1.58, "0": 7.58, "−1": 14.0, "−3": 30.48}}, "rev-vdW-DF2": {"program": "VASP, shifted towards our DFT code", "charge": 1, "energy_eV": 6.1}, "agreement": {"on_the_sign": "they agree", "spread_eV": 0.24, "spread_as_percent_of_the_mean_size": 4}}, "explaining_quantities": {"about": "These are for the first supercell, and the charges that came out stable, except those whose energy is only an estimate. Each functional relaxes from the last one's structure, and stops once it's predicted to gain under 8 meV more (16 in r²SCAN, after its first step), so distances may be a few hundredths of an Å off its own minimum, or still the last one's. One k-point can split bonds that should be equal, by as much as 6% for a soft centre in a narrow gap, and so a splitting of that size doesn't show a real distortion. A guest's move off its site may be false too. Orbitals are Kohn–Sham ones at the supercell's one k-point, which misses the band edges, and count from that functional's own valence-band top with no correction for the cell's charge, so they aren't transition levels. The nearest atoms needn't all be bonded.", "host_band_edges_on_r²SCAN's_structure_with_the_mean_potentials_aligned": {"r²SCAN": {"valence_band_top_eV": 0.0, "conduction_band_bottom_eV": 8.05}, "HSE06": {"valence_band_top_eV": -1.13, "conduction_band_bottom_eV": 8.34}}, "host_static_permittivity_in_r²SCAN_principal_values": [4.6, 5.4, 5.4], "r²SCAN": {"moments_and_shares": "within VASP's atomic spheres", "by_charge": {"+5": {"nearest_atoms_Å": {"F": [1.61, 1.61, 1.61, 1.61, 1.62, 1.62]}, "largest_move_of_a_host_atom_Å": 1.81, "the_cell's_moment_μB": 0, "highest_filled_orbital": {"eV": -0.12, "percent_on_the_guest": 0}, "lowest_empty_orbital": {"eV": 7.56, "percent_on_the_guest": 33}}, "+3": {"nearest_atoms_Å": {"F": [1.58, 1.62, 1.62, 2.33]}, "largest_move_of_a_host_atom_Å": 1.98, "the_cell's_moment_μB": 0, "highest_filled_orbital": {"eV": 0.81, "percent_on_the_guest": 36}, "lowest_empty_orbital": {"eV": 6.61, "percent_on_the_guest": 53}}, "+2": {"nearest_atoms_Å": {"F": [1.69, 1.86, 2.65]}, "largest_move_of_a_host_atom_Å": 1.89, "the_cell's_moment_μB": 1, "moment_on_the_guest_μB": 0.4, "highest_filled_orbital": {"eV": 3.23, "percent_on_the_guest": 60}, "lowest_empty_orbital": {"eV": 5.6, "percent_on_the_guest": 64}}, "+1": {"nearest_atoms_Å": {"F": [1.97, 1.97], "Mg": [2.47]}, "largest_move_of_a_host_atom_Å": 1.32, "the_cell's_moment_μB": 0, "highest_filled_orbital": {"eV": 3.88, "percent_on_the_guest": 63}, "lowest_empty_orbital": {"eV": 6.85, "percent_on_the_guest": 60}}, "0": {"nearest_atoms_Å": {"F": [1.65], "Mg": [2.32, 2.46, 2.46]}, "largest_move_of_a_host_atom_Å": 1.64, "the_cell's_moment_μB": 1, "moment_on_the_guest_μB": 0.38, "highest_filled_orbital": {"eV": 3.63, "percent_on_the_guest": 59}, "lowest_empty_orbital": {"eV": 5.35, "percent_on_the_guest": 66}}, "-1": {"no_atom_moved_in_this_functional": true, "nearest_atoms_Å": {"F": [1.78], "Mg": [2.28, 2.35, 2.36]}, "largest_move_of_a_host_atom_Å": 1.8, "the_cell's_moment_μB": 0, "highest_filled_orbital": {"eV": 5.0, "percent_on_the_guest": 66}, "lowest_empty_orbital": {"eV": 8.01, "percent_on_the_guest": 50}}, "-2": {"nearest_atoms_Å": {"Mg": [2.4, 2.41, 2.68, 2.68, 2.85, 2.86], "F": [2.71, 2.71, 2.79, 2.79, 2.82, 2.83]}, "largest_move_of_a_host_atom_Å": 1.12, "the_cell's_moment_μB": 1, "moment_on_the_guest_μB": 0.36, "highest_filled_orbital": {"eV": 4.77, "percent_on_the_guest": 60}, "lowest_empty_orbital": {"eV": 6.23, "percent_on_the_guest": 65}}, "-3": {"nearest_atoms_Å": {"Mg": [2.36, 2.36, 2.62, 2.62, 2.65, 2.65], "F": [2.83, 2.83, 2.88, 2.88, 2.88, 2.89]}, "largest_move_of_a_host_atom_Å": 1.17, "the_cell's_moment_μB": 0, "highest_filled_orbital": {"eV": 5.31, "percent_on_the_guest": 65}, "lowest_empty_orbital": {"eV": 9.01, "percent_on_the_guest": 3}}}}, "HSE06": {"moments_and_shares": "Hirshfeld's and Voronoi's, in our DFT code", "by_charge": {"+5": {"nearest_atoms_Å": {"F": [1.61, 1.61, 1.61, 1.61, 1.61, 1.61]}, "largest_move_of_a_host_atom_Å": 1.8, "the_cell's_moment_μB": 0, "highest_filled_orbital": {"eV": -0.14, "percent_on_the_guest": 0}, "lowest_empty_orbital": {"eV": 9.21, "percent_on_the_guest": 12}}, "+3": {"nearest_atoms_Å": {"F": [1.57, 1.61, 1.61, 2.33]}, "largest_move_of_a_host_atom_Å": 1.97, "the_cell's_moment_μB": 0, "highest_filled_orbital": {"eV": 1.44, "percent_on_the_guest": 44}, "lowest_empty_orbital": {"eV": 8.5, "percent_on_the_guest": 48}}, "+2": {"nearest_atoms_Å": {"F": [1.67, 1.82, 1.85, 2.62]}, "largest_move_of_a_host_atom_Å": 1.88, "the_cell's_moment_μB": 1, "moment_on_the_guest_μB": 0.63, "highest_filled_orbital": {"eV": 3.9, "percent_on_the_guest": 59}, "lowest_empty_orbital": {"eV": 7.05, "percent_on_the_guest": 58}}, "+1": {"nearest_atoms_Å": {"F": [1.82, 1.95, 1.95], "Mg": [2.46]}, "largest_move_of_a_host_atom_Å": 1.32, "the_cell's_moment_μB": 0, "highest_filled_orbital": {"eV": 4.48, "percent_on_the_guest": 60}, "lowest_empty_orbital": {"eV": 8.64, "percent_on_the_guest": 52}}, "0": {"nearest_atoms_Å": {"F": [1.64], "Mg": [2.32, 2.45, 2.46]}, "largest_move_of_a_host_atom_Å": 1.62, "the_cell's_moment_μB": 1, "moment_on_the_guest_μB": 0.66, "highest_filled_orbital": {"eV": 4.22, "percent_on_the_guest": 57}, "lowest_empty_orbital": {"eV": 6.8, "percent_on_the_guest": 61}}, "-1": {"nearest_atoms_Å": {"F": [1.74], "Mg": [2.28, 2.35, 2.36]}, "largest_move_of_a_host_atom_Å": 1.79, "the_cell's_moment_μB": 0, "highest_filled_orbital": {"eV": 5.65, "percent_on_the_guest": 61}, "lowest_empty_orbital": {"eV": 9.77, "percent_on_the_guest": 42}}, "-3": {"nearest_atoms_Å": {"Mg": [2.36, 2.37, 2.6, 2.62, 2.65, 2.66], "F": [2.82, 2.82, 2.85, 2.86, 2.87, 2.87]}, "largest_move_of_a_host_atom_Å": 1.15, "the_cell's_moment_μB": 0, "highest_filled_orbital": {"eV": 6.06, "percent_on_the_guest": 60}, "lowest_empty_orbital": {"eV": 10.42, "percent_on_the_guest": 2}}}}, "DD-RSH-CAM": {"moments_and_shares": "Hirshfeld's and Voronoi's, in our DFT code", "by_charge": {"+5": {"nearest_atoms_Å": {"F": [1.58, 1.58, 1.58, 1.58, 1.58, 1.58]}, "largest_move_of_a_host_atom_Å": 1.79, "the_cell's_moment_μB": 0, "highest_filled_orbital": {"eV": -0.14, "percent_on_the_guest": 0}, "lowest_empty_orbital": {"eV": 14.22, "percent_on_the_guest": 2}}, "+3": {"nearest_atoms_Å": {"F": [1.53, 1.56, 1.57, 2.36]}, "largest_move_of_a_host_atom_Å": 1.99, "the_cell's_moment_μB": 0, "highest_filled_orbital": {"eV": 2.59, "percent_on_the_guest": 53}, "lowest_empty_orbital": {"eV": 13.62, "percent_on_the_guest": 43}}, "+2": {"nearest_atoms_Å": {"F": [1.77, 1.81, 2.68]}, "largest_move_of_a_host_atom_Å": 1.88, "the_cell's_moment_μB": 1, "moment_on_the_guest_μB": 0.63, "highest_filled_orbital": {"eV": 5.24, "percent_on_the_guest": 61}, "lowest_empty_orbital": {"eV": 12.1, "percent_on_the_guest": 57}}, "+1": {"nearest_atoms_Å": {"F": [1.74, 1.93, 1.95], "Mg": [2.46]}, "largest_move_of_a_host_atom_Å": 1.33, "the_cell's_moment_μB": 0, "highest_filled_orbital": {"eV": 5.95, "percent_on_the_guest": 61}, "lowest_empty_orbital": {"eV": 13.77, "percent_on_the_guest": 47}}, "0": {"nearest_atoms_Å": {"F": [1.61], "Mg": [2.34, 2.46, 2.46]}, "largest_move_of_a_host_atom_Å": 1.64, "the_cell's_moment_μB": 1, "moment_on_the_guest_μB": 0.67, "highest_filled_orbital": {"eV": 5.74, "percent_on_the_guest": 59}, "lowest_empty_orbital": {"eV": 11.65, "percent_on_the_guest": 60}}, "-1": {"nearest_atoms_Å": {"F": [1.71], "Mg": [2.3, 2.36, 2.36]}, "largest_move_of_a_host_atom_Å": 1.78, "the_cell's_moment_μB": 0, "highest_filled_orbital": {"eV": 7.37, "percent_on_the_guest": 62}, "lowest_empty_orbital": {"eV": 14.72, "percent_on_the_guest": 36}}, "-3": {"nearest_atoms_Å": {"Mg": [2.37, 2.38, 2.62, 2.63, 2.67, 2.68], "F": [2.83, 2.84, 2.87, 2.87, 2.87, 2.88]}, "largest_move_of_a_host_atom_Å": 1.18, "the_cell's_moment_μB": 0, "highest_filled_orbital": {"eV": 7.94, "percent_on_the_guest": 62}, "lowest_empty_orbital": {"eV": 15.19, "percent_on_the_guest": 2}}}}}, "structure": {"host": {"relaxed_in": "r²SCAN", "relaxed_by": "our DFT code", "cell": {"a": 4.619, "c": 3.045}, "sites": [["Mg", "2a", 0, 0, 0], ["F", "4f", 0.303, 0.303, 0]], "starting_structure": "a measured one from the Crystallography Open Database"}, "defect_in_r²SCAN": {"supercell_vectors_Å": [[9.239, 0.0, -3.045], [0.0, 4.619, -9.134], [4.619, 9.239, 0.0]], "the_16_nearest_atoms_from_the_guest_by_charge_Å": {"+5": [["F", -1.31, 0.93, 0.01], ["F", 1.32, -0.93, -0.01], ["F", 0.68, 0.93, -1.13], ["F", -0.68, -0.93, 1.13], ["F", -0.68, -0.91, -1.15], ["F", 0.68, 0.91, 1.15], ["Mg", -2.6, 0.03, 1.59], ["Mg", 2.61, -0.04, -1.59], ["Mg", -2.63, 0.03, -1.67], ["Mg", 2.64, -0.04, 1.66], ["F", 3.16, 0.9, 0.02], ["F", -3.16, -0.91, -0.03], ["F", -1.52, 0.96, 2.92], ["F", 1.52, -0.97, -2.92], ["F", 1.49, -0.93, 2.97], ["F", -1.48, 0.92, -2.97]], "+3": [["F", 1.0, 1.22, 0.0], ["F", 0.71, -0.84, -1.19], ["F", 0.73, -0.86, 1.17], ["F", -1.61, -1.69, 0.03], ["F", -2.04, 0.86, 1.53], ["F", -2.02, 0.85, -1.55], ["Mg", -0.77, 2.39, 1.67], ["Mg", -3.03, -0.06, 0.0], ["Mg", -0.83, 2.4, -1.73], ["Mg", -0.73, -2.66, -1.55], ["Mg", -0.68, -2.7, 1.53], ["F", 0.31, 1.28, 2.94], ["F", 0.33, 1.33, -2.97], ["F", 0.34, -3.28, -0.03], ["F", 2.89, 0.73, -1.57], ["F", -1.49, 3.02, -0.02]], "+2": [["F", -0.66, 1.55, 0.01], ["F", -0.32, -0.34, -1.78], ["F", -0.34, -0.35, 1.8], ["F", 2.28, -1.36, -0.01], ["Mg", 2.73, 0.44, 0.01], ["F", -0.53, -2.72, -0.01], ["F", -2.57, -1.13, 0.05], ["F", 1.96, 1.27, -1.57], ["F", 1.95, 1.28, 1.58], ["Mg", -1.62, -2.02, -1.54], ["Mg", -1.59, -2.05, 1.56], ["Mg", 0.93, 0.47, -3.11], ["Mg", 0.92, 0.46, 3.12], ["F", -2.83, 1.23, -1.5], ["F", -2.85, 1.25, 1.5], ["Mg", -1.56, 2.75, 1.61]], "+1": [["F", -0.4, 1.8, 0.02], ["F", 0.05, -0.58, 1.88], ["F", 0.12, -0.62, -1.87], ["Mg", 2.39, 0.61, 0.01], ["F", -0.28, -2.77, 0.02], ["Mg", -1.36, -2.02, -1.49], ["F", -2.53, -1.38, 0.06], ["Mg", -1.35, -2.05, 1.56], ["F", 2.66, -1.23, 0.01], ["F", 2.14, 1.34, 1.74], ["F", 2.16, 1.33, -1.72], ["F", -2.58, 1.2, -1.48], ["F", -2.62, 1.23, 1.54], ["Mg", 1.16, 0.4, -3.14], ["Mg", 1.14, 0.39, 3.16], ["Mg", -1.32, 2.71, -1.57]], "0": [["F", -1.1, 1.22, -0.14], ["Mg", 1.67, 1.61, 0.05], ["Mg", -1.33, -1.32, -1.58], ["Mg", -1.27, -1.24, 1.7], ["F", 0.47, 2.36, 1.58], ["F", 0.56, 2.42, -1.5], ["F", 0.27, -2.49, -1.52], ["F", 2.43, 0.6, -1.54], ["F", -2.12, -2.04, 0.08], ["F", 2.4, 0.58, 1.63], ["F", 0.29, -2.47, 1.62], ["F", -0.18, -0.11, -2.97], ["F", -2.55, 0.27, 1.64], ["F", -0.19, -0.15, 3.08], ["F", -2.65, 0.15, -1.6], ["F", 2.57, -1.77, 0.06]], "-1": [["F", -1.15, 1.35, -0.09], ["Mg", 1.67, 1.56, 0.03], ["Mg", -1.19, -1.24, -1.61], ["Mg", -1.17, -1.18, 1.68], ["F", -2.06, -2.06, 0.05], ["F", 0.53, 2.43, 1.59], ["F", 0.6, 2.45, -1.53], ["F", 0.31, -2.56, -1.57], ["F", 2.52, 0.61, -1.56], ["F", 0.31, -2.53, 1.64], ["F", 2.49, 0.6, 1.63], ["F", -2.57, 0.24, 1.66], ["F", -2.63, 0.15, -1.64], ["F", -0.14, -0.13, -3.12], ["F", 2.6, -1.78, 0.04], ["F", -0.16, -0.15, 3.19]], "-2": [["Mg", -2.39, -0.14, 0.0], ["Mg", 2.41, 0.14, -0.01], ["Mg", 0.0, -2.24, 1.46], ["Mg", 0.02, 2.24, -1.46], ["F", -1.64, -1.27, -1.74], ["F", 1.65, 1.27, 1.74], ["F", -1.42, 2.39, 0.06], ["F", 1.44, -2.39, -0.07], ["F", -1.8, -1.29, 1.74], ["F", 1.81, 1.29, -1.75], ["Mg", -0.04, 2.42, 1.52], ["Mg", 0.05, -2.42, -1.53], ["F", -0.92, -3.28, -0.01], ["F", 0.93, 3.28, 0.01], ["F", -0.9, 1.38, 3.01], ["F", -0.87, 1.34, -3.05]], "-3": [["Mg", -2.35, -0.17, -0.03], ["Mg", 2.36, 0.16, 0.03], ["Mg", 0.0, 2.18, -1.45], ["Mg", 0.0, -2.19, 1.45], ["Mg", -0.05, 2.22, 1.44], ["Mg", 0.05, -2.23, -1.44], ["F", 1.49, -2.41, 0.01], ["F", -1.49, 2.41, -0.02], ["F", 1.85, 1.35, -1.74], ["F", -1.82, -1.36, -1.77], ["F", -1.86, -1.36, 1.73], ["F", 1.83, 1.36, 1.77], ["F", 0.91, 3.28, 0.01], ["F", -0.91, -3.29, -0.01], ["F", -0.92, 1.37, 3.06], ["F", 0.92, -1.37, -3.06]]}}}, "notes": {"on all the methods": ["Charges from +5 to −3 were calculated, in a supercell of 78 atoms whose images lie 9.7 Å apart. There, at one mean-value k-point, away from Γ, VASP relaxed 158 defect structures with PBEsol, and then, with r²SCAN, the best at each charge that the defect held. A relaxation stops, often at its first step in the second functional, once it is predicted to gain under 4 meV more in the first or 8 meV in the second (16 after its first step), and that gain is counted. One that runs out of steps may have up to 50 meV left. The size correction (after Kumagai and Oba) uses a static permittivity of 4.6 to 5.4 by axis. Of the structures in PBEsol, 96 began from random places, at charges of +5, +3, +2, +1, 0, −1, −2 and −3, and three of these came to no usable end. Where PBEsol left other forms near the best there, the lowest few were relaxed in r²SCAN too. Last, 14 in PBEsol began from the best structure of a nearby charge. That stage, with its finds carried to nearby charges, lowered the first supercell's own state by 0.10 eV at +3, 0.22 eV at 0 and 0.40 eV at −1.", "Only its likeliest places and some random ones were calculated, so a lower one may have been missed.", "A guest that takes a host atom's site, and leaves that atom between the others, can count as this defect too, but the search often misses such forms. The values aren't compared with those of the two as separate defects, which may cost less.", "At a charge of 0 and −1 it has in effect taken one F's site in the first supercell, so the atom without a site is the host's.", "Only the nearest neighbours are listed, so longer bonds may be left out.", "Every value leaves out spin–orbit coupling, which in r²SCAN hardly changes the host's gap.", "The host was relaxed with its symmetry kept. On a coarser k-mesh that both codes took, VASP's gap with the supercell's PAW files differs from our DFT code's in HSE06 by −0.035 eV (−0.4%), and in DD-RSH-CAM by −0.087 eV (−0.6%). The conduction-band bottom is set by our DFT code's gap, so depths below it from VASP's cells would change by as much against VASP's own.", "DD-RSH-CAM's share of exact exchange comes from the electronic permittivity in r²SCAN, and wasn't made self-consistent. Fitted to the screening in the random-phase approximation on r²SCAN's bands, its inverse range is 1.53 Å⁻¹.", "The search can still miss a lower structure. In 91 settled defects of a random sample, twelve further random starting structures at each charge that they held lowered the least energy at some Fermi level by over 0.1 eV in 11, in r²SCAN's first supercell. The median of those falls was 0.4 eV (17% of the gap), and the largest 1.9 eV. Counting unstable charges too, 27 of 424 states fell by over 0.1 eV. This record's values include no such further random structures.", "At a charge of +3, 0 and −1, the stage with random starts replaced the search's earlier state, for a gain of under 0.5 eV. That earlier state didn't go on to any larger supercell or hybrid, where it could be the lower. ", "To scale any error here, 0.1 eV is 1.1% of this crystal's gap in HSE06. The tests and other runs of ours that the methods' notes cite mostly used earlier builds of the programs."], "on r²SCAN": ["Aligned by the mean electrostatic potential, HSE06's valence-band top lies 1.13 eV below r²SCAN's, and its conduction-band bottom 0.29 eV above r²SCAN's, whose gap is 8.05 eV with the supercell's settings. Unless it is said below, a deep level stays put while those edges move, so its depth changes by that edge's shift.", "With r²SCAN, VASP also relaxed the states that are stable or nearly so in a larger supercell, of 192 atoms whose images lie 13.1 Å apart, and corrected them likewise. That changed their energies by −0.59 eV at +5, −0.48 eV at +4, +0.05 eV at +3, +0.09 eV at +2, +0.08 eV at +1, +0.07 eV at 0, +0.04 eV at −1, +0.03 eV at −2 and −0.13 eV at −3. The results include those changes, while the structures and the relaxation that follows a capture are the first cell's. Any other charge takes the change of the nearest one that was repeated. Counting from the valence-band top, the first cell alone gave (+5/+3) at 2.06 eV; (+3/+2) at 3.61 eV; (+2/+1) at 4.58 eV; (+1/0) at 5.85 eV; (0/−1) at 6.52 eV; (−1/−2) at 8.08 eV; (−2/−3) at 8.44 eV. A still larger cell might move (+5/+3) and (−2/−3) by up to as much again, either way.", "At a charge of −3, it has 6 Mg at 2.36 to 2.65 Å and 3 F at 2.83 to 2.88 Å, and 2 F atoms have moved 1.2 Å away from it. At a charge of −2, with one unpaired electron and 71% of the atoms' spin on one P, it has 6 Mg at 2.40 to 2.86 Å and 6 F at 2.71 to 2.83 Å, and 2 F atoms have moved 1.1 Å away from it. At a charge of −1, it has 1 F at 1.78 Å, and one F atom has moved 1.8 Å away from it. At a charge of 0, with one unpaired electron and 68% of the atoms' spin on one P, it has 1 F at 1.65 Å, and one F atom has moved 1.6 Å away from it.", "At a charge of +2 the defect can capture an electron from the conduction-band bottom, which frees 4.89 eV. The atoms then move, by 5.3 amu^½ Å in mass-weighted distance, and give 2.41 eV to phonons, so the emission peaks at 2.48 eV. Of that relaxation, 0.63 eV is the correction for the cell's size, mostly for the ions' polarisation beyond it. The motion and its forces are only those within the cell. By the forces that set off that motion, the phonons' mean energy is 54 meV, and so the Huang–Rhys factor is 45. That makes the band 0.85 eV wide at half its height in the cold, and 0.96 eV at 300 K. The two states' parabolas cross 0.64 eV up, which is the classical barrier to capture without light. Any error in HSE06's gap passes into these energies. Stiff modes rule the phonons' mean energy, so the Huang–Rhys factor is a lower bound. In our tests of an earlier version of this method in GaN, emission peaks were 0.15 to 0.9 eV too low, or 4 to 26% of its gap.", "At a charge of +5 at least one starting structure didn't settle, or moved atoms too far out for this cell, and is left out. At a charge of +5 the correction for the cell's size is 9.6 eV. It takes the charge as a point, and hasn't been tested here at so high a charge, so what rests on that state is less sure than usual.", "With the Fermi level at the valence-band top, the formation energy is −7.65 eV at a charge of +4. By these runs that charge is never stable.", "With the Fermi level less than 2.28 eV above the valence-band top its energy is below zero, so it would form until it had pushed the Fermi level back.", "The size correction reaches 9.6 eV in the first supercell, so the energy at a charge of +5, +3, +2 and −3 is less sure. The charge −2 is stable by only 0.10 eV, which is within this method's error, so it may not be stable at all. Its structure at a charge of +5, +3 and +2 isn't described here, and may differ by bonds that are broken or made. HSE06 often makes so wide a gap too narrow, by a few tenths of an eV or, in the widest, by over 2 eV, so levels may lie further from one edge or both than is given, and one just inside the true gap may be missed. The edges' error also passes into the formation energies of charged states, and of those with a shallow or localised carrier.", "The chemical potentials rest on energies at 0 K in r²SCAN, by our DFT code, of the elements, the host and any competing phases, each relaxed within its symmetry and searched for lower magnetic states in small cells. Those phases were picked from lists of known and predicted crystals by earlier calculations and learned potentials' estimates, so one may have been missed. Unmeasured cells that seem to be only the host with a little of the guest weren't counted."], "on HSE06": ["Our DFT code then relaxed the perfect cell and eleven of the defect's structures in HSE06, on the same lattice. The perfect cell's atoms hardly moved. The valence-band top and the gap of 9.47 eV are HSE06's by our DFT code for the crystal's own cell, whose atoms were relaxed likewise, but on a k-mesh and with its symmetry kept. That hardly changed the gap.", "At each structure's end our DFT code searched for a lower electronic state, with the net spin free. The atoms were held in that search, so it can miss a state that is lower only once they have moved. For the states that count it found none more than 0.03 eV lower.", "At a charge of +2 the defect was also relaxed from the structure and spin that it has in DD-RSH-CAM, which gave no clearly lower state that it holds tightly. At a charge of +1 the defect was also relaxed from the structure and spin that it has in DD-RSH-CAM, which gave no clearly lower state that it holds tightly.", "With r²SCAN, VASP also relaxed the states that are stable or nearly so in a larger supercell, of 192 atoms whose images lie 13.1 Å apart, and corrected them likewise. That changed their energies by −0.59 eV at +5, −0.48 eV at +4, +0.05 eV at +3, +0.09 eV at +2, +0.08 eV at +1, +0.07 eV at 0, +0.04 eV at −1, +0.03 eV at −2 and −0.13 eV at −3. HSE06 wasn't run in that cell, and its energies at those charges are given the same changes. A still larger cell might move a level by up to as much again, either way. Any other charge takes the change of the nearest one that was repeated.", "As the Fermi level rises through the gap, the defect's charge goes from +5 to +3, then +2, then +1, then 0, then −1, then −3. (+5/+3) lies 2.62 eV above the valence-band top and 6.84 eV below the conduction-band bottom. It takes more than one electron at once (negative U), and there the charge +4 lies 1.60 eV higher. (+3/+2) lies 3.99 eV above the valence-band top and 5.47 eV below the conduction-band bottom. (+2/+1) lies 4.62 eV above the valence-band top and 4.85 eV below the conduction-band bottom. (+1/0) lies 5.99 eV above the valence-band top and 3.47 eV below the conduction-band bottom. (0/−1) lies 6.43 eV above the valence-band top and 3.04 eV below the conduction-band bottom. (−1/−3) lies 8.24 eV above the valence-band top and 1.23 eV below the conduction-band bottom. It takes more than one electron at once, but there the charge −2 lies 0.00 eV higher, so near that a negative U isn't shown.", "Counting from the valence-band top, the study from r²SCAN's energies, in the same gap, has (+5/+3) at 2.38 eV; (+3/+2) at 3.65 eV; (+2/+1) at 4.57 eV; (+1/0) at 5.84 eV; (0/−1) at 6.48 eV; (−1/−2) at 8.08 eV; (−2/−3) at 8.28 eV.", "At a charge of −3, it has 6 Mg at 2.36 to 2.66 Å and 6 F at 2.82 to 2.87 Å, and 2 F atoms have moved 1.1 to 1.2 Å away from it. At a charge of −1, it has 1 F at 1.74 Å, and one F atom has moved 1.8 Å away from it. At a charge of 0, with one unpaired electron and 66% of the atoms' spin on one P, it has 1 F at 1.64 Å, and one F atom has moved 1.6 Å away from it. At a charge of +1, it has 3 F at 1.82 to 1.95 Å, and one Mg atom has moved 1.3 Å away from it. At a charge of +2, with one unpaired electron and 63% of the atoms' spin on one P, it has 3 F at 1.67 to 1.85 Å, and one Mg atom has moved 1.9 Å away from it.", "The defect's own relaxation in HSE06 gained 0.01 eV at +5, 0.01 eV at +4, 0.02 eV at +3, 0.02 eV at +2, 0.02 eV at +1, 0.01 eV at 0, 0.02 eV at −1, 0.01 eV at −2 and 0.01 eV at −3.", "At a charge of +2 the defect can capture an electron from the conduction-band bottom, which frees 4.85 eV. The atoms then move, by 5.2 amu^½ Å in mass-weighted distance, and give 2.36 eV to phonons, so the emission peaks at 2.49 eV. Of that relaxation, 0.62 eV is the correction for the cell's size, mostly for the ions' polarisation beyond it. The motion and its forces are only those within the cell. By the forces that set off that motion, the phonons' mean energy is 55 meV, and so the Huang–Rhys factor is 43. That makes the band 0.85 eV wide at half its height in the cold, and 0.96 eV at 300 K. The two states' parabolas cross 0.66 eV up, which is the classical barrier to capture without light. Any error in HSE06's gap passes into these energies. Stiff modes rule the phonons' mean energy, so the Huang–Rhys factor is a lower bound. This hybrid's light, as it's calculated here, wasn't checked against measurement.", "At a charge of +5 at least one starting structure didn't settle, or moved atoms too far out for this cell, and is left out. At a charge of +5 the correction for the cell's size is 8.2 eV. It takes the charge as a point, and hasn't been tested here at so high a charge, so what rests on that state is less sure than usual.", "HSE06 often makes so wide a gap too narrow, by a few tenths of an eV or, in the widest, by over 2 eV, so levels may lie further from one edge or both than is given, and one just inside the true gap may be missed."], "on DD-RSH-CAM": ["Our DFT code then relaxed the perfect cell and eleven of the defect's structures in DD-RSH-CAM, on the same lattice. The perfect cell's atoms moved by up to 0.01 Å, which gained 0.03 eV, and the defect's structures were given the same moves beforehand. The valence-band top and the gap of 14.21 eV are DD-RSH-CAM's by our DFT code for the crystal's own cell, whose atoms were relaxed likewise, but on a k-mesh and with its symmetry kept. That widened the gap by 0.01 eV. DD-RSH-CAM's share of exact exchange falls from 100% at short range to 51% at long range, which is the inverse of the crystal's electronic permittivity, and is half way between at 0.3 Å.", "At each structure's end our DFT code searched for a lower electronic state, with the net spin free. The atoms were held in that search, so it can miss a state that is lower only once they have moved. For the states that count it found none more than 0.03 eV lower.", "At a charge of +2 the defect was also relaxed from the structure and spin that it has in HSE06, which gave no clearly lower state that it holds tightly. At a charge of +1 the defect was also relaxed from the structure and spin that it has in HSE06, which gave no clearly lower state that it holds tightly.", "With r²SCAN, VASP also relaxed the states that are stable or nearly so in a larger supercell, of 192 atoms whose images lie 13.1 Å apart, and corrected them likewise. That changed their energies by −0.59 eV at +5, −0.48 eV at +4, +0.05 eV at +3, +0.09 eV at +2, +0.08 eV at +1, +0.07 eV at 0, +0.04 eV at −1, +0.03 eV at −2 and −0.13 eV at −3. DD-RSH-CAM wasn't run in that cell, and its energies at those charges are given the same changes. A still larger cell might move a level by up to as much again, either way. Any other charge takes the change of the nearest one that was repeated.", "As the Fermi level rises through the gap, the defect's charge goes from +5 to +3, then +2, then +1, then 0, then −1, then −3. (+5/+3) lies 6.26 eV above the valence-band top and 7.95 eV below the conduction-band bottom. It takes more than one electron at once, but there the charge −2 lies 0.00 eV higher, so near that a negative U isn't shown.", "Counting from the valence-band top, the study from r²SCAN's energies, in HSE06's gap of 9.5 eV, has (+5/+3) at 2.38 eV; (+3/+2) at 3.65 eV; (+2/+1) at 4.57 eV; (+1/0) at 5.84 eV; (0/−1) at 6.48 eV; (−1/−2) at 8.08 eV; (−2/−3) at 8.28 eV. That puts (+5/+3) 7.09 eV, (+3/+2) 5.81 eV, (+2/+1) 4.89 eV, (+1/0) 3.62 eV, (0/−1) 2.98 eV, (−1/−2) 1.39 eV and (−2/−3) 1.19 eV below HSE06's conduction-band bottom.", "At a charge of −3, it has 6 Mg at 2.37 to 2.68 Å and 6 F at 2.83 to 2.88 Å, and 2 F atoms have moved 1.2 Å away from it. At a charge of −1, it has 1 F at 1.71 Å, and one F atom has moved 1.8 Å away from it. At a charge of 0, with one unpaired electron and 67% of the atoms' spin on one P, it has 1 F at 1.61 Å, and one F atom has moved 1.6 Å away from it. At a charge of +1, it has 3 F at 1.74 to 1.95 Å, and one Mg atom has moved 1.3 Å away from it. At a charge of +2, with one unpaired electron and 63% of the atoms' spin on one P, it has 3 F at 1.60 to 1.81 Å, and one Mg atom has moved 1.9 Å away from it.", "The defect's own relaxation in DD-RSH-CAM gained 0.33 eV at +5, 1.59 eV at +4, 0.26 eV at +3, 0.22 eV at +2, 0.12 eV at +1, 0.07 eV at 0, 0.11 eV at −1, 0.10 eV at −2 and 0.12 eV at −3.", "At a charge of +2 the defect can capture a hole from the valence-band top, which frees 7.55 eV. The atoms then move, by 8.5 amu^½ Å in mass-weighted distance, and give 3.59 eV to phonons, so the emission peaks at 3.96 eV. Of that relaxation, 0.90 eV is the correction for the cell's size, mostly for the ions' polarisation beyond it. The motion and its forces are only those within the cell. By the forces that set off that motion, the phonons' mean energy is 50 meV, and so the Huang–Rhys factor is 72. That makes the band 1.00 eV wide at half its height in the cold, and 1.15 eV at 300 K. The two states' parabolas cross 1.1 eV up, which is the classical barrier to capture without light. Any error in DD-RSH-CAM's gap passes into these energies. Stiff modes rule the phonons' mean energy, so the Huang–Rhys factor is a lower bound. This hybrid's light, as it's calculated here, wasn't checked against measurement.", "At a charge of +5 at least one starting structure didn't settle, or moved atoms too far out for this cell, and is left out. At a charge of +5 the correction for the cell's size is 8.4 eV. It takes the charge as a point, and hasn't been tested here at so high a charge, so what rests on that state is less sure than usual.", "In our tests on seven alkali halides, DD-RSH-CAM's gap was within 0.45 eV of the measured one in five, and 0.8 and 1.3 eV too wide in the two fluorides. So this gap may be too wide, and levels may lie nearer one edge or both than is given."]}, "run_times": ["HSE06 single point, with a search for lower states, in our DFT code, 2 runs (78 to 79 atoms): 123 to 225 s each on 8 vCPUs (AMD EPYC).", "HSE06 relaxation, with a search for lower states, in our DFT code, 12 runs (78 to 79 atoms): 119 to 1,914 s each on 8 vCPUs (AMD EPYC, Intel Xeon).", "HSE06 band edges of the host in our DFT code (6 atoms): 5 s on 16 vCPUs (AMD EPYC).", "HSE06 relaxation of the host's own cell in our DFT code (6 atoms): 10 s on 8 vCPUs (AMD EPYC).", "HSE06 band edges of the host in our DFT code (6 atoms): 11 s on 8 vCPUs (AMD EPYC).", "DD-RSH-CAM single point, with a search for lower states, in our DFT code, 2 runs (78 to 79 atoms): 210 to 546 s each on 8 vCPUs (AMD EPYC).", "DD-RSH-CAM relaxation, with a search for lower states, in our DFT code, 14 runs (78 to 79 atoms): 270 to 6,877 s each on 8 vCPUs (AMD EPYC, Intel Xeon).", "DD-RSH-CAM band edges of the host in our DFT code (6 atoms): 10 s on 16 vCPUs (AMD EPYC).", "DD-RSH-CAM relaxation of the host's own cell in our DFT code (6 atoms): 80 s on 8 vCPUs (Intel Xeon).", "DD-RSH-CAM band edges of the host in our DFT code (6 atoms): 14 s on 8 vCPUs (AMD EPYC).", "HSE06 single point of a reference in our DFT code (4 atoms): 20 s on 8 vCPUs (AMD EPYC).", "r²SCAN single point, with a search for lower states, in our DFT code, 9 runs (78 to 79 atoms): 30 to 209 s each on 8 vCPUs (AMD EPYC, Intel Xeon).", "r²SCAN single point of a reference in our DFT code (4 atoms): 7 s on 8 vCPUs (Intel Xeon).", "G₀W₀ of the host in our DFT code (6 atoms): 6 s on 16 vCPUs (AMD EPYC).", "G₀W₀ of a doped supercell in our DFT code, 5 runs (79 atoms): 84 to 228 s each on 16 vCPUs (Intel Xeon)."]}